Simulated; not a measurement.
{"formula": "CaSiN2", "space_group": "Pbca", "property": "a calculation that gave no result", "of": "the band gap as a Kohn–Sham gap plus an explicit derivative discontinuity", "method": {"name": "the GLLB-SC potential, starting from the crystal as relaxed in r²SCAN", "program": "GPAW 26.7.0", "in_general": "Kuisma and colleagues' potential (2010) models exact exchange, and jumps when an electron is added. It runs self-consistently on the ground state's structure, in any antiferromagnetic order, without spin–orbit coupling. Against measured gaps (Tran and Blaha's list, 2017), at measured cells, ours err by 0.35 eV without bias for 29 common s–p semiconductors. They average 0.8 eV too high for 19 wide-gap insulators, and 0.9 too low for four copper(I) compounds. GPAW gives the levels and the discontinuity, and our own scripts find the band edges. Any check in JDFTx uses pseudopotentials from an atomic solver of our own, since it can't read GPAW's files."}, "notes": ["Its times may leave out other runs that it had begun."], "structure": {"cell": {"a": 5.121, "b": 10.196, "c": 14.788}, "sites": [["Ca", "8c", 0.1521, 0.2257, 0.1875], ["Ca", "8c", 0.241, 0.509, 0.5651], ["Si", "8c", 0.1837, 0.23, 0.4373], ["Si", "8c", 0.2272, 0.5163, 0.812], ["N", "8c", 0.0949, 0.5232, 0.2156], ["N", "8c", 0.1486, 0.7231, 0.0354], ["N", "8c", 0.1953, 0.5732, 0.4091], ["N", "8c", 0.2234, 0.1799, 0.8382]], "relaxed_in": "r²SCAN", "starting_structure": "a measured one from the Crystallography Open Database"}, "notes_on_the_results": {"notes": ["It was stopped before it finished."]}, "run_times": {"this_calculation": ["GPAW, GLLB-SC ground state and band-edge search, unfinished (64 atoms, 16 k-points): 6.0 h on 16 vCPUs (Intel Xeon)."]}}